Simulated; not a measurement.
{"formula": "SrMg2Al2", "space_group": "I4/mmm", "property": "optical response and colour of a metal", "method": {"name": "r²SCAN", "program": "dft", "known_error": "In our tests on 21 metals, its reflectance near 633 nm missed the measured one by 4 percentage points in the median, but by 19 to 28 in copper, TiN and AuAl₂, and in an earlier test by 38 in VN."}, "notes": ["The spectrum is that of independent particles, without local fields or spin–orbit coupling. The free electrons' damping isn't calculated, but taken as 0.1 eV. The transitions between bands are smeared by 0.1 eV, and their lifetimes, which would smooth peaks and dips, are left out.", "A reflectance is a flat surface's at normal incidence, and the colour is that of its mirror reflection in daylight. They and ε are means over polarisations. The film is free-standing and has that mean ε, and the sunlight is AM1.5G. The sphere is far smaller than the wavelength, and a value for a range is a mean over photon energy. The dip is the lowest clear local minimum from 390 to 750 nm, and its place is only rough.", "The lowest plasmon is taken as the first energy at which ε₁ rises through zero with an ε₂ under 2, or under 5 if that zero is sharp. The strongest peak of energy loss can lie far higher. Over 8 eV ε₁ often grazes zero, so the plasmon can be many eV wide, and another zero could have counted. Its energy hasn't been tested against measurement."], "structure": {"cell": {"a": 4.617, "c": 12.09}, "sites": [["Sr", "2a", 0, 0, 0], ["Mg", "4d", 0, 0.5, 0.25], ["Al", "4e", 0, 0, 0.3931]], "relaxed_in": "r²SCAN", "starting_structure": "a calculated one from the Open Quantum Materials Database"}, "values": {"unscreened_plasma_energy_of_free_electrons_eV": 4.93, "least_unscreened_plasma_energy_over_polarisations_eV": 4.67, "polarisation_of_plasmon_and_onset": "along c", "lowest_plasmon_eV": 11.31, "interband_onset_eV": null, "reflectance_percent": {"450 nm": 54, "550 nm": 56, "633 nm": 64, "650 nm": 65}, "permittivity_at_633_nm": {"ε1": -9.3, "ε2": 19}, "dip_in_reflectance": {"wavelength_nm": 490, "reflectance_percent": 45}, "interband_ε2": {"0.5 eV": 26, "0.75 eV": 17, "1 eV": 16, "1.25 eV": 17, "1.5 eV": 26, "2 eV": 17, "3 eV": 16, "5 eV": 2.3}, "plasmonic_quality_−ε1/ε2_at_633_nm": 0.5, "colour_CIELAB": {"L*": 80, "a*": 8, "b*": 4, "C*": 8}, "sunlight_absorbed_by_an_opaque_piece_percent": 40, "daylight_through_a_10_nm_film_percent": 31, "width_of_hyperbolic_range_eV": 0.0, "absorption_of_a_small_sphere_in_water_um2_per_um3": {"400 to 700 nm": 16, "700 to 1350 nm": 5.8}, "mean_interband_ε2_from_800_to_2500_nm": 19}, "ground_state": {"method": "r²SCAN", "program": "dft", "energy_above_hull_meV_per_atom": 30, "magnetic_order": "none"}, "notes_on_the_results": {"notes": ["The free electrons' plasma energy is 4.93 eV (4.7 across c and 5.4 along c). The plasmon is given for light polarised along c, where the crystal conducts best. That polarisation's ε₁ first rises through zero at 1.32 eV, but with an ε₂ of 15 that is too damped to count as a plasmon. The lowest zero that is sharp, or has little loss, is the plasmon at 11.31 eV.", "Up to 8 eV, the mean ε₂ of the transitions between bands has local peaks of 30 at 1.6 eV and 18 at 2.8 eV. For light polarised along c, the ε₂ of the transitions between bands is already over 1 at 0.3 eV, the lowest energy that is looked at, so no onset is given. A clear window, in which it stays under 1 just above the plasmon, is looked for only where the plasmon lies under 5 eV.", "Between 0.5 and 5 eV, a small sphere of it in water absorbs with its most prominent peak at 2.43 eV, where its cross-section for each volume is 24 μm² per μm³ and ε is −2.3 + 8.6i for the polarisation that absorbs most. By 5 eV that cross-section has risen further, to 218. The sphere's plasmon needs ε₁ near −3.5 and a small ε₂.", "From 0.99 eV to 1.31 eV, ε₁ is negative for one polarisation and positive for another, and that is the widest of several such stretches. But to count as hyperbolic it has to be larger in size than ε₂ in both, and no such range is 0.05 eV wide. Within that stretch it comes nearest at 1.27 eV, where ε is 3.9 + 20i across c and −3.2 + 14i along c."]}, "run_times": {"this_property": ["r²SCAN single point with independent-particle optics (5 atoms, 512 k-points, 61 bands, k·p interpolation between the k-points): 42 s on 4 vCPUs (AMD EPYC)."]}}